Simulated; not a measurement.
{"material": "amorphous SrTiO₃", "defect": "interstitial N", "method": "These results are calculated by density functional theory, in the hybrid HSE06 unless a key names another functional. The film is modelled by 6 periodic cells, with no surface, which were chosen from 8 for a low energy and a wide gap. First the learned potential PET-MAD-S 1.6 quenched them from the melt at about 60 K/ps, with springs to keep hot anions from pairing. r²SCAN then aged each by keeping whichever of over 100 local disturbances lowered it, and r²SCAN+rVV10 relaxed it to zero stress. Plain r²SCAN then relaxed its atoms once more. Each site is a random hollow of a cell. The film only relaxes about the defect, and isn't melted or annealed with it, so an impurity that was there during growth may be bonded otherwise. The search can move the defect by a bond or more, and to another place at each charge. Our plane-wave PAW DFT code relaxed each charge at fixed volume and spin, first in r²SCAN (500 eV) from distorted starts and from the neighbouring charges' structures, and then in HSE06 (450 eV) from the best of those, at Γ. Spin–orbit coupling and zero-point motion are left out. Charged cells have Kumagai and Oba's correction, and vertical levels that of Gake et al., both in our own code, with the film's dielectric constants from perturbation theory in r²SCAN, at Γ in one to three of its cells.", "known_error": "In our tests, mostly on vacancies, H and main-group guests in oxides and nitrides, a site's thermodynamic level in HSE06 moved by 0.05 eV in VASP at the same structures (root mean square), by 0.2 in a cell four times as large, and by 0.2 with 60% more starts, which moved a mean of six sites by 0.1. Most hardly moved, and a few by 1 eV or more. Those starts moved HSE06's vertical levels by 0.4 eV, and formation energies in both HSE06 and r²SCAN by 0.2, apart from two sites in Si₃N₄. Where we compared them, HSE06's gaps of such cells lay from about 1.5 eV under measured ones (SiO₂ and AlN) to about 1 over (Nb₂O₅), so whether a level near an edge is in a real film's gap isn't settled.", "check_against_measurements": "In HSE06, eleven vertical levels in amorphous oxides were 0.9 eV from measured absorption, photoemission and detrapping energies (root mean square), which misses our bar of 0.6, though an absorption also has the attraction that these leave out. The error in a change was 1.2 eV, against 2.1 for predicting none. HSE06's thermodynamic levels in two silicate glasses failed against redox potentials in melts: under 80% of pairs were in order, and changes were worse than predicting none. A melt compensates each charge and these cells don't, and the errors follow the defect's charge, by about 1 eV for each unit.", "definitions": "A level is the Fermi level at which two relaxed charges are equal in energy, whatever barrier lies between them. A vertical level keeps the atoms of its first charge, and has no attraction between electron and hole. Each method's edges are its own highest filled and lowest empty levels of the same cell with nothing added. They can be tail states, and they and the film's own traps can lie on the miscoordinated atoms that a fast quench leaves. U is the level at which a charge gains an electron less that at which it loses one. It is given only at sites where every carrier is on or beside the defect, so its mean needn't be the difference of the mean levels. A carrier counts as spread if under about half of it lies in a sphere of 15 atoms' volume. So small a cell can't hold a shallow, hydrogen-like state. A state with no unpaired electron is spin-restricted. Each method has its own state of each charge, which is the lowest that it found, except that one with a spread carrier has to be 0.7 eV lower to count, and one with a carrier trapped elsewhere 0.5 eV. Charges that weren't tried can be lower, as the film itself can trap further carriers. A bond is any contact within 0.45 Å of the covalent radii's sum that no third atom bridges at over 80°. Formation energies have the Fermi level at the method's own valence edge, and exchange atoms with N₂ molecules. They leave out what the glass itself gained, where undoing the defect shows a gain. An atom's spin or share is that in its Voronoi cell.", "charges_tried": ["+1", "0", "−1", "−2", "−3"], "site": "1 of 6", "place_angstrom": [9.97, 1.59, 11.21], "the_host_cells_atoms_by_number_of_bonds_in_r2scan": {"O": {"2": 1, "3": 10, "4": 48, "5": 4}, "Sr": {"5": 1, "6": 8, "7": 9, "8": 2, "9": 1}, "Ti": {"4": 3, "5": 17, "6": 1}}, "structure_before_relaxing_made_from_the_r2scan_host": {"lattice_angstrom": [[11.994, 0.197, -0.07], [0.201, 11.336, -0.005], [-0.07, -0.004, 11.372]], "positions_angstrom": {"O1": [6.09, 8.3, 1.31], "O2": [8.15, 10.13, 2.03], "O3": [11.66, 6.28, 7.57], "O4": [7.98, 3.08, 9.49], "O5": [3.28, 1.08, 1.84], "O6": [11.63, 4.36, 5.38], "O7": [2.01, 10.99, 9.02], "O8": [2.81, 3.85, 11.35], "O9": [4.29, 8.59, 3.77], "O10": [4.57, 6.21, 6.35], "O11": [7.09, 2.88, 3.78], "O12": [4.93, 10.62, 11.41], "O13": [2.31, 11.49, 6.18], "O14": [8.12, 6.04, 11.34], "O15": [1.12, 10.56, 0.79], "O16": [10.09, 4.33, 10.76], "O17": [11.24, 0.11, 7.97], "O18": [6.34, 3.1, 7.26], "O19": [0.9, 2.16, 8.48], "O20": [9.25, 8.57, 6.23], "O21": [9.56, 2.93, 4.23], "O22": [7.79, 4.93, 5.82], "O23": [4.37, 6.12, -0.12], "O24": [10.22, 0.07, 12.96], "O25": [8.97, 10.88, 7.54], "O26": [0.01, 1.77, 0.14], "O27": [7.5, 10.69, 4.61], "O28": [1.39, 10.62, 3.68], "O29": [10.06, -0.73, 5.0], "O30": [4.81, 1.34, 4.69], "O31": [5.45, 10.7, 2.8], "O32": [4.74, 3.23, 2.61], "O33": [8.25, 8.43, 8.92], "O34": [5.12, 7.76, 8.53], "O35": [9.58, 11.14, 10.25], "O36": [4.48, 2.45, 9.77], "O37": [12.39, 13.31, 2.86], "O38": [6.13, 3.93, 0.17], "O39": [0.68, 5.22, 2.01], "O40": [6.35, 1.45, 1.65], "O41": [8.4, 3.33, 1.28], "O42": [7.12, 8.16, 4.42], "O43": [5.22, 9.85, 6.03], "O44": [9.83, 8.31, 3.54], "O45": [2.27, 2.15, 4.55], "O46": [6.62, 10.97, 8.75], "O47": [-0.22, 1.33, 5.84], "O48": [4.57, 4.8, 8.81], "O49": [4.4, 1.14, 7.47], "O50": [8.0, 5.59, 8.46], "O51": [9.63, 3.23, 7.26], "O52": [2.21, 7.55, 1.83], "O53": [7.51, 9.99, 11.02], "O54": [2.61, 8.08, 7.53], "O55": [3.04, 5.38, 3.61], "O56": [10.24, 8.73, 0.45], "O57": [9.45, 5.47, 3.42], "O58": [0.33, 7.6, 9.86], "O59": [11.9, 8.99, 7.14], "O60": [0.78, 7.37, 4.32], "O61": [3.47, 3.27, 6.62], "O62": [6.75, 5.18, 2.92], "O63": [2.16, 5.92, 8.65], "Sr64": [9.96, 6.74, 9.65], "Sr65": [6.41, 1.33, 10.59], "Sr66": [4.73, 6.64, 2.34], "Sr67": [5.03, 4.28, 4.93], "Sr68": [2.3, 3.32, 2.38], "Sr69": [2.48, 8.97, 5.35], "Sr70": [6.99, 7.32, 6.85], "Sr71": [1.75, 6.1, 11.19], "Sr72": [6.67, 0.59, 6.54], "Sr73": [11.78, 9.18, 2.56], "Sr74": [-0.04, 9.91, 10.06], "Sr75": [8.47, 0.95, 3.17], "Sr76": [4.3, 10.08, 8.4], "Sr77": [3.23, 9.9, 1.84], "Sr78": [10.38, 2.11, 9.43], "Sr79": [2.38, 1.46, 10.65], "Sr80": [1.27, 4.2, 7.23], "Sr81": [10.74, 3.95, 1.96], "Sr82": [6.41, 7.42, 10.43], "Sr83": [8.27, 7.2, 2.15], "Sr84": [10.73, 6.7, 5.3], "Ti85": [4.41, 4.39, 10.7], "Ti86": [0.86, 7.32, 8.16], "Ti87": [8.32, 4.26, 11.03], "Ti88": [5.77, 9.5, 4.38], "Ti89": [11.96, 0.8, 1.38], "Ti90": [1.63, 6.36, 3.08], "Ti91": [0.91, 0.54, 7.72], "Ti92": [4.81, 1.26, 2.72], "Ti93": [3.47, 1.47, 5.9], "Ti94": [6.34, 10.05, 1.13], "Ti95": [9.3, 10.22, 0.55], "Ti96": [7.97, 4.0, 7.76], "Ti97": [8.2, 10.2, 9.12], "Ti98": [0.95, 0.9, 4.45], "Ti99": [10.62, 2.98, 5.68], "Ti100": [3.86, 6.63, 7.9], "Ti101": [8.18, 4.41, 4.14], "Ti102": [8.75, 9.27, 4.61], "Ti103": [10.47, 10.13, 6.71], "Ti104": [6.5, 3.46, 2.02], "Ti105": [4.69, 3.03, 8.06], "N106": [9.97, 1.59, 11.21]}}, "gap_in_hse06_ev": 4.8, "gap_in_r2scan_ev": 3.48, "levels": [{"charges": "+1/0", "above_valence_edge_in_hse06_ev": 2.98, "below_conduction_edge_in_hse06_ev": 1.82, "above_valence_edge_in_r2scan_ev": 2.12}, {"charges": "0/−1", "above_valence_edge_in_hse06_ev": 2.95, "below_conduction_edge_in_hse06_ev": 1.85, "above_valence_edge_in_r2scan_ev": 2.09, "notes_on_hse06": ["Here neither charge is the lowest anywhere in the gap."]}, {"charges": "−1/−2", "above_valence_edge_in_hse06_ev": 3.42, "below_conduction_edge_in_hse06_ev": 1.38, "above_valence_edge_in_r2scan_ev": 2.56, "notes_on_hse06": ["Here neither charge is the lowest anywhere in the gap."]}, {"charges": "−2/−3", "above_valence_edge_in_hse06_ev": 2.44, "below_conduction_edge_in_hse06_ev": 2.35, "above_valence_edge_in_r2scan_ev": 1.72}, {"charges": "+1/−1", "above_valence_edge_in_hse06_ev": 2.97, "below_conduction_edge_in_hse06_ev": 1.83, "above_valence_edge_in_r2scan_ev": 2.11}, {"charges": "−1/−3", "above_valence_edge_in_hse06_ev": 2.93, "below_conduction_edge_in_hse06_ev": 1.87, "above_valence_edge_in_r2scan_ev": 2.14}, {"charges": "+1/−3", "above_valence_edge_in_hse06_ev": 2.95, "below_conduction_edge_in_hse06_ev": 1.85, "above_valence_edge_in_r2scan_ev": 2.12}], "vertical_levels": [{"from_charge": "+1", "to_charge": "0", "above_valence_edge_in_hse06_ev": 4.58, "below_conduction_edge_in_hse06_ev": 0.22}, {"from_charge": "0", "to_charge": "+1", "above_valence_edge_in_hse06_ev": 1.22, "below_conduction_edge_in_hse06_ev": 3.58}, {"from_charge": "0", "to_charge": "−1", "above_valence_edge_in_hse06_ev": 4.35, "below_conduction_edge_in_hse06_ev": 0.45}, {"from_charge": "−1", "to_charge": "0", "above_valence_edge_in_hse06_ev": 1.31, "below_conduction_edge_in_hse06_ev": 3.49}, {"from_charge": "−2", "to_charge": "−1", "above_valence_edge_in_hse06_ev": 0.58, "below_conduction_edge_in_hse06_ev": 4.22}, {"from_charge": "−2", "to_charge": "−3", "above_valence_edge_in_hse06_ev": 3.93, "below_conduction_edge_in_hse06_ev": 0.87}, {"from_charge": "−3", "to_charge": "−2", "above_valence_edge_in_hse06_ev": 1.11, "below_conduction_edge_in_hse06_ev": 3.68}], "u_by_charge_in_hse06_ev": {"0": -0.03, "−1": 0.47, "−2": -0.97}, "states_in_hse06": [{"charge": "+1", "unpaired_electrons": 2, "carriers": "on or beside the defect", "lowest_of_the_charges_tried_at_fermi_levels": "below 2.95 eV", "formation_energy_in_hse06_ev": 0.11, "formation_energy_in_r2scan_ev": 0.78, "correction_included_in_hse06_ev": 0.16, "bonds_of_the_added_N": "O at 1.23, Ti at 2.38, Sr at 2.70 Å", "new_bonds_between_anions": ["O16–N106 at 1.23 Å"], "atoms_with_most_spin": [{"atom": "N106", "spin": 1.22}, {"atom": "O16", "spin": 0.62, "from_the_added_atom_angstrom": 1.2, "bonds": "N at 1.23, Sr at 2.71, Sr at 2.76, Sr at 2.78 Å"}], "other_minima": [{"uncorrected_energy_over_this_in_hse06_ev": 0.07, "unpaired_electrons": 2}], "unpaired_electrons_tried_in_either_method": [0, 2], "starts": {"HSE06": 2, "r²SCAN": 24}, "largest_force_ev_per_angstrom": 0.055, "relaxed_positions_of_atoms_that_moved_over_0.15_angstrom": {"O1": [6.24, 8.21, 1.19], "O14": [8.3, 5.92, 11.28], "O16": [11.2, 4.97, 11.02], "O26": [-0.12, 1.68, -0.01], "O35": [9.7, 10.98, 10.22], "O39": [0.73, 5.2, 2.18], "O53": [7.55, 10.23, 11.05], "Sr64": [9.94, 6.85, 9.52], "Sr78": [10.26, 1.86, 9.27], "Sr81": [10.79, 4.01, 2.21], "Sr82": [6.41, 7.19, 10.37], "Ti87": [8.03, 4.18, 11.06], "N106": [10.34, 4.27, 10.48]}}, {"charge": "0", "unpaired_electrons": 1, "carriers": "on or beside the defect", "formation_energy_in_hse06_ev": 3.09, "formation_energy_in_r2scan_ev": 2.9, "bonds_of_the_added_N": "O at 1.29, Ti at 1.95, Sr at 2.66, Sr at 2.76 Å", "new_bonds_between_anions": ["O16–N106 at 1.29 Å"], "atoms_with_most_spin": [{"atom": "N106", "spin": 0.57}, {"atom": "O16", "spin": 0.34, "from_the_added_atom_angstrom": 1.3, "bonds": "N at 1.29, Sr at 2.58, Sr at 2.60, Sr at 2.68 Å"}], "other_minima": [{"uncorrected_energy_over_this_in_hse06_ev": 0.31, "unpaired_electrons": 1}], "unpaired_electrons_tried_in_either_method": [1, 3], "starts": {"HSE06": 2, "r²SCAN": 28}, "largest_force_ev_per_angstrom": 0.033, "relaxed_positions_of_atoms_that_moved_over_0.15_angstrom": {"O1": [6.2, 8.25, 1.19], "O16": [11.19, 5.01, 11.0], "O35": [9.69, 11.02, 10.23], "O39": [0.72, 5.2, 2.2], "O53": [7.54, 10.26, 11.06], "Sr71": [1.58, 6.02, 11.21], "Sr78": [10.3, 1.94, 9.32], "Sr82": [6.4, 7.18, 10.38], "N106": [10.13, 4.34, 10.65]}}, {"charge": "−1", "unpaired_electrons": 0, "carriers": "on or beside the defect", "formation_energy_in_hse06_ev": 6.04, "formation_energy_in_r2scan_ev": 4.99, "correction_included_in_hse06_ev": 0.06, "bonds_of_the_added_N": "O at 1.49, Ti at 2.19, Ti at 2.24, Sr at 2.60, Sr at 2.90, Sr at 2.91 Å", "new_bonds_between_anions": ["O35–N106 at 1.49 Å"], "unpaired_electrons_tried_in_either_method": [0, 2], "starts": {"HSE06": 3, "r²SCAN": 30}, "largest_force_ev_per_angstrom": 0.013, "relaxed_positions_of_atoms_that_moved_over_0.15_angstrom": {"O1": [6.13, 8.32, 0.96], "O3": [11.46, 6.0, 7.64], "O4": [8.11, 3.48, 9.57], "O8": [2.81, 3.67, 11.34], "O10": [4.76, 6.08, 6.5], "O12": [5.11, 10.69, 11.07], "O13": [2.38, 11.47, 6.31], "O14": [8.03, 6.21, 11.32], "O15": [1.04, 10.77, 0.77], "O16": [10.12, 4.61, 11.02], "O17": [11.27, -0.14, 7.97], "O18": [6.42, 3.24, 7.38], "O20": [9.07, 8.48, 6.37], "O23": [4.27, 5.93, 0.0], "O24": [10.31, -0.29, 13.55], "O25": [9.74, 9.35, 8.81], "O26": [0.26, 2.16, 0.33], "O28": [1.46, 10.54, 3.84], "O29": [9.75, -0.65, 5.6], "O30": [4.73, 1.15, 4.59], "O31": [5.47, 10.67, 2.54], "O33": [6.82, 8.83, 8.72], "O34": [4.23, 7.75, 8.75], "O35": [10.53, 11.62, 10.91], "O36": [4.61, 2.36, 9.75], "O37": [12.24, 13.16, 2.85], "O41": [8.35, 3.61, 1.52], "O44": [9.83, 8.52, 3.7], "O46": [7.63, 11.56, 8.37], "O49": [4.63, 1.13, 7.35], "O50": [8.0, 5.86, 8.35], "O53": [7.81, 10.45, 10.89], "O54": [2.23, 7.16, 6.91], "O58": [0.34, 7.45, 9.81], "O59": [11.89, 8.66, 6.94], "O62": [6.62, 5.23, 3.0], "O63": [2.01, 5.59, 8.75], "Sr64": [9.93, 6.9, 9.76], "Sr65": [6.83, 1.53, 10.55], "Sr70": [6.81, 7.36, 6.66], "Sr71": [1.71, 5.95, 11.19], "Sr72": [6.83, 1.02, 6.21], "Sr74": [0.04, 9.74, 10.14], "Sr75": [8.45, 1.07, 2.98], "Sr76": [4.62, 10.17, 8.53], "Sr78": [10.56, 2.51, 9.68], "Sr80": [1.22, 3.97, 7.13], "Sr82": [6.05, 7.04, 10.21], "Sr83": [8.3, 7.43, 2.15], "Ti85": [4.38, 4.24, 10.75], "Ti86": [0.75, 6.93, 8.11], "Ti87": [8.35, 4.46, 11.22], "Ti89": [11.59, 0.93, 1.12], "Ti94": [6.36, 10.08, 0.91], "Ti95": [9.48, 10.43, 0.79], "Ti96": [8.03, 4.22, 7.78], "Ti97": [8.04, 10.03, 9.12], "Ti100": [3.63, 6.36, 7.87], "Ti102": [8.77, 9.41, 4.8], "Ti103": [10.5, 9.75, 7.08], "N106": [9.5, 1.26, 11.69]}}, {"charge": "−2", "unpaired_electrons": 1, "carriers": "on or beside the defect", "formation_energy_in_hse06_ev": 9.46, "formation_energy_in_r2scan_ev": 7.55, "correction_included_in_hse06_ev": 0.26, "bonds_of_the_added_N": "Ti at 2.02, Ti at 2.04, Sr at 2.57, Sr at 2.78 Å", "atoms_with_most_spin": [{"atom": "N106", "spin": 0.77}, {"atom": "O24", "spin": 0.17, "from_the_added_atom_angstrom": 2.3, "bonds": "Ti at 1.97, Ti at 1.98, Sr at 2.43, Sr at 2.50 Å"}], "unpaired_electrons_tried_in_either_method": [1], "starts": {"HSE06": 2, "r²SCAN": 24}, "largest_force_ev_per_angstrom": 0.032, "relaxed_positions_of_atoms_that_moved_over_0.15_angstrom": {"O1": [6.17, 8.3, 1.0], "O3": [11.51, 6.1, 7.61], "O4": [8.16, 3.31, 9.58], "O8": [2.81, 3.7, 11.37], "O10": [4.76, 6.1, 6.52], "O12": [5.02, 10.65, 11.24], "O15": [1.14, 10.75, 0.71], "O16": [10.17, 4.52, 10.98], "O18": [6.4, 3.12, 7.41], "O20": [9.16, 8.37, 6.39], "O23": [4.29, 5.95, 0.02], "O24": [10.2, -0.04, 13.36], "O25": [8.75, 10.89, 7.39], "O26": [0.31, 2.13, 0.25], "O28": [1.49, 10.58, 3.78], "O29": [10.15, -0.95, 5.36], "O30": [4.71, 1.22, 4.63], "O31": [5.54, 10.67, 2.63], "O33": [6.96, 8.67, 8.67], "O34": [4.27, 7.76, 8.82], "O35": [9.78, 9.34, 9.04], "O37": [12.3, 13.16, 2.8], "O41": [8.4, 3.46, 1.4], "O46": [6.7, 11.41, 8.75], "O50": [7.98, 5.72, 8.4], "O53": [7.8, 10.38, 10.88], "O54": [2.24, 7.25, 6.94], "O58": [0.33, 7.41, 9.91], "O59": [11.95, 8.87, 7.37], "O63": [2.06, 5.66, 8.78], "Sr64": [9.91, 6.97, 9.7], "Sr65": [6.66, 1.5, 10.58], "Sr70": [6.88, 7.27, 6.67], "Sr73": [11.75, 9.29, 2.74], "Sr74": [0.03, 9.73, 10.05], "Sr76": [4.65, 10.17, 8.63], "Sr78": [10.66, 2.47, 9.57], "Sr81": [10.78, 3.98, 2.11], "Sr82": [6.1, 7.02, 10.22], "Ti86": [0.74, 7.07, 8.15], "Ti87": [8.41, 4.39, 11.16], "Ti89": [11.75, 0.87, 1.05], "Ti94": [6.41, 10.05, 0.93], "Ti95": [9.44, 10.29, 0.63], "Ti97": [7.98, 10.09, 8.92], "Ti100": [3.64, 6.41, 7.89], "Ti102": [8.89, 9.33, 4.86], "Ti103": [10.38, 9.96, 7.2], "N106": [10.15, 0.49, 11.13]}}, {"charge": "−3", "unpaired_electrons": 0, "lowest_of_the_charges_tried_at_fermi_levels": "above 2.95 eV", "formation_energy_in_hse06_ev": 11.9, "formation_energy_in_r2scan_ev": 9.27, "correction_included_in_hse06_ev": 0.74, "bonds_of_the_added_N": "Ti at 1.89, Ti at 1.92, Sr at 2.49, Sr at 2.62 Å", "unpaired_electrons_tried_in_either_method": [0, 2], "starts": {"HSE06": 2, "r²SCAN": 13}, "largest_force_ev_per_angstrom": 0.016, "relaxed_positions_of_atoms_that_moved_over_0.15_angstrom": {"O1": [6.19, 8.3, 0.99], "O3": [11.5, 6.08, 7.61], "O4": [8.11, 3.29, 9.56], "O10": [4.77, 6.09, 6.52], "O12": [5.05, 10.68, 11.24], "O15": [1.1, 10.75, 0.7], "O16": [10.13, 4.52, 10.93], "O20": [9.13, 8.37, 6.33], "O23": [4.29, 5.95, 0.02], "O24": [10.25, -0.12, 13.52], "O25": [8.77, 10.93, 7.43], "O26": [0.21, 2.19, 0.34], "O28": [1.49, 10.58, 3.78], "O29": [10.1, -0.92, 5.34], "O30": [4.71, 1.22, 4.63], "O31": [5.51, 10.67, 2.63], "O33": [6.96, 8.69, 8.68], "O34": [4.25, 7.76, 8.81], "O35": [9.76, 9.26, 8.95], "O37": [12.25, 13.2, 2.86], "O41": [8.39, 3.45, 1.37], "O46": [6.69, 11.4, 8.74], "O50": [7.96, 5.72, 8.39], "O53": [7.82, 10.41, 10.88], "O54": [2.24, 7.23, 6.93], "O56": [10.34, 8.83, 0.54], "O58": [0.33, 7.4, 9.88], "O59": [11.93, 8.82, 7.28], "O63": [2.06, 5.64, 8.77], "Sr64": [9.91, 6.94, 9.69], "Sr65": [6.6, 1.47, 10.59], "Sr70": [6.87, 7.3, 6.65], "Sr74": [-0.01, 9.73, 10.05], "Sr76": [4.64, 10.18, 8.64], "Sr78": [10.62, 2.38, 9.58], "Sr82": [6.09, 7.02, 10.21], "Sr83": [8.31, 7.37, 2.12], "Ti86": [0.73, 7.07, 8.13], "Ti87": [8.38, 4.38, 11.14], "Ti89": [11.59, 0.82, 0.99], "Ti94": [6.44, 10.06, 0.94], "Ti95": [9.53, 10.41, 0.64], "Ti97": [7.98, 10.1, 8.96], "Ti98": [0.83, 0.9, 4.35], "Ti100": [3.63, 6.4, 7.89], "Ti102": [8.89, 9.34, 4.81], "Ti103": [10.34, 9.93, 7.19], "N106": [10.23, 0.41, 11.05]}}]}